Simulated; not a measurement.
{"material": "Ba₀.₅Pb₀.₅SnO₃/PbSnO₃ on Ba₀.₅Pb₀.₅SnO₃(001)", "family": "junctions of perovskite oxides", "design": {"substrate": "Ba0.5Pb0.5SnO3", "face": "001", "first": "Ba0.5Pb0.5SnO3", "second": "PbSnO3"}, "junction": "Ba₀.₅Pb₀.₅SnO₃/PbSnO₃ on Ba₀.₅Pb₀.₅SnO₃(001)", "structure": "perovskite", "substrate": "Ba₀.₅Pb₀.₅SnO₃", "face": "(001)", "method": {"program": "dft", "version": "0.2.0 for most permittivities and relaxations of superlattices", "settings": "PAW at 520 eV. Each layer is relaxed in r²SCAN as a strained bulk crystal. Its band edges are those of a dielectric-dependent hybrid, which is PBE0 with its share of exact exchange set once to the inverse of the layer's electronic permittivity in r²SCAN. r²SCAN adds the shifts from a finer k-mesh and from spin–orbit coupling. The potentials at the atoms of an r²SCAN superlattice line up the two layers, whose middles are held while the interfaces relax, and the barriers are the mean of its two interfaces'."}, "check_against_measurements": {"summary": "The barrier for holes was compared with five measured junctions (Schafranek et al., 2011; Treske et al., 2015; Baniecki et al., 2017; Kim et al., 2019; Hoffmann et al., 2026), which are too few for a verdict. Two of the five are photoemission values that their authors think 0.3 and 0.4 eV too small, and two more junctions were left out since laboratories disagree. Its mean error was 0.58 eV in a value, more than the measured values' mean size of 0.34 eV, and 0.43 eV in a change between two junctions, which beats predicting no change (0.73 eV) only through one of the five. Two barriers calculated as 1.1 eV were measured as 0.16 and 0.30 eV, and one calculated as −0.54 eV as 0.15 eV. HSE06, which hadn't been chosen beforehand, did better on the same five, with 0.37 eV in a value and 0.16 eV in a change. The barrier for electrons did worse than predicting no change, with a mean error of 1.2 eV on six junctions, whose values were derived from valence offsets and gaps, or from tunnelling fits that their authors call underestimates (Kim et al., 2017 and 2019; Cho et al., 2021). Alloys and the gaps are unchecked.", "properties": {"barrier for holes": {"bar": "missed, with too few cases, an error in a change of 0.43 eV, against a bar of 0.35 and 0.73 for predicting no change, and an error in a value of 0.58 eV, against a bar of 0.17", "least_change_taken_as_resolved": "0.75 eV"}}, "failed": {"barrier for electrons": "an error in a change of 0.83 eV, against a bar of 0.13 and 0.27 for predicting no change"}}, "warnings": "An alloy is one small ordered cell, the interfaces are undoped, and the atoms don't vibrate. Whether a layer could be grown, or would relax its strain, separate or take another structure, is untested. Each bulk layer keeps a centre of inversion, so a ferroelectric is calculated unpolarised. The superlattice's free planes can polarise. In five junctions with a titanate, barring their moves in the plane changed the r²SCAN line-up by up to 0.05 eV. Relaxed in the DFT code's r²SCAN, eleven alloys' lattice constants lay from 0.1% below to 0.8% above the interpolated ones, so an alloy's strains can be out by that much. Two B cations in equal amounts are in rock-salt order, whose gap may be far from a random alloy's. The layers share an AO plane at one interface and a BO₂ plane at the other, and the barriers are the mean of the two. Those planes leave no charge even where the cations' valences differ, so any electron gas is left out.", "definitions": "The barrier for electrons is the second layer's conduction edge less the first's, and that for holes is the first's valence edge less the second's. Of the four methods, the last is the result, and the only one that the check against measurements speaks of. The substrate only sets the lattice in the plane. Strain is positive under tension, against a lattice that in an alloy is interpolated linearly between calculated ones.", "barriers_from_the_first_layer_into_the_second_eV": {"r²SCAN": {"electrons": 0.545, "holes": -0.292}, "HSE06": {"electrons": 0.569, "holes": -0.353}, "dielectric-dependent hybrid": {"electrons": 0.51, "holes": -0.484}, "that hybrid with spin–orbit coupling": {"electrons": 0.496, "holes": -0.478}}, "calculated_alignment": "staggered (type II)", "layers": [{"material": "Ba₀.₅Pb₀.₅SnO₃", "is_an_ordered_model_of_an_alloy": true, "strains_along_the_cell_vectors_in_the_plane_percent": [0.0, 0.0], "principal_strains_in_the_plane_percent": [0.0, 0.0], "strain_along_the_growth_percent": 0.37, "mean_bonds_A": {"Sn–O": 2.064}, "mean_B_O_B_angles_degrees": {"in the plane": 169.9, "across the plane": 165.9}, "electronic_permittivity_r2scan": 4.87, "share_of_exact_exchange": 0.205, "orbitals_of_the_edges_r2scan": {"valence": {"O 2p": 0.836, "Pb 6s": 0.15, "Pb 6p": 0.006}, "conduction": {"O 2s": 0.172, "O 2p": 0.174, "Sn 5s": 0.612, "Ba 6s": 0.011, "Pb 6s": 0.027}}, "gap_eV": {"r²SCAN": 1.965, "HSE06": 2.696, "dielectric-dependent hybrid": 3.028, "that hybrid with spin–orbit coupling": 3.025}, "structure_before_relaxing_A": {"symbols": ["O", "O", "O", "O", "O", "O", "O", "O", "O", "O", "O", "O", "Sn", "Sn", "Sn", "Sn", "Ba", "Pb", "Ba", "Pb"], "cell": [[5.801, 0.0, 0.0], [0.0, 5.801, 0.0], [0.0, 0.0, 8.203]], "positions": [[1.305225, 1.595275, -0.205096], [4.205725, 1.305225, 0.205096], [1.595275, 4.495775, -0.205096], [4.495775, 4.205725, 0.205096], [0.29002, 0.0, 2.05075], [2.61048, 2.9005, 2.05075], [1.305225, 1.595275, 4.306596], [4.205725, 1.305225, 3.896404], [1.595275, 4.495775, 4.306596], [4.495775, 4.205725, 3.896404], [-0.29002, 0.0, 6.15225], [3.19052, 2.9005, 6.15225], [0.0, 0.0, 0.0], [2.9005, 2.9005, 0.0], [0.0, 0.0, 4.1015], [2.9005, 2.9005, 4.1015], [2.9005, 0.0, 2.05075], [0.0, 2.9005, 2.05075], [2.9005, 0.0, 6.15225], [0.0, 2.9005, 6.15225]]}, "structure_after_relaxing_A": {"symbols": ["O", "O", "O", "O", "O", "O", "O", "O", "O", "O", "O", "O", "Sn", "Sn", "Sn", "Sn", "Ba", "Pb", "Ba", "Pb"], "cell": [[5.801, 0.0, 0.0], [0.0, 5.801, 0.0], [0.0, 0.0, 8.233284]], "positions": [[1.346088, 1.554399, 8.070616], [4.250444, 1.349955, 0.000765], [1.550556, 4.451045, 8.232518], [4.454912, 4.246601, 0.162667], [0.1122, 0.228698, 2.058321], [2.671036, 2.789172, 2.058321], [1.346088, 1.554399, 4.279309], [4.250444, 1.349955, 4.115876], [1.550556, 4.451045, 4.117407], [4.454912, 4.246601, 3.953974], [5.6888, -0.228698, 6.174963], [3.129964, 3.011828, 6.174963], [-0.0, 0.0, -0.0], [2.9005, 2.9005, -0.0], [-0.0, 0.0, 4.116642], [2.9005, 2.9005, 4.116642], [2.932734, -0.032411, 2.058321], [0.134153, 2.765682, 2.058321], [2.868266, 0.032411, 6.174963], [-0.134153, 3.035318, 6.174963]]}}, {"material": "PbSnO₃", "is_an_ordered_model_of_an_alloy": false, "strains_along_the_cell_vectors_in_the_plane_percent": [0.73, 0.73], "principal_strains_in_the_plane_percent": [0.73, 0.73], "strain_along_the_growth_percent": -1.05, "mean_bonds_A": {"Sn–O": 2.069}, "mean_B_O_B_angles_degrees": {"in the plane": 161.5, "across the plane": 158.1}, "electronic_permittivity_r2scan": 5.57, "share_of_exact_exchange": 0.179, "orbitals_of_the_edges_r2scan": {"valence": {"O 2p": 0.761, "Sn 5p": 0.006, "Pb 6s": 0.224}, "conduction": {"O 2s": 0.124, "O 2p": 0.274, "Sn 5s": 0.556, "Pb 6s": 0.044}}, "gap_eV": {"r²SCAN": 2.218, "HSE06": 2.911, "dielectric-dependent hybrid": 3.053, "that hybrid with spin–orbit coupling": 3.043}, "structure_before_relaxing_A": {"symbols": ["O", "O", "O", "O", "O", "O", "O", "O", "O", "O", "O", "O", "Sn", "Sn", "Sn", "Sn", "Pb", "Pb", "Pb", "Pb"], "cell": [[5.801, 0.0, 0.0], [0.0, 5.801, 0.0], [0.0, 0.0, 8.10857]], "positions": [[1.305225, 1.595275, -0.202726], [4.205725, 1.305225, 0.202726], [1.595275, 4.495775, -0.202726], [4.495775, 4.205725, 0.202726], [0.290034, 0.0, 2.027143], [2.610466, 2.9005, 2.027143], [1.305225, 1.595275, 4.257011], [4.205725, 1.305225, 3.85156], [1.595275, 4.495775, 4.257011], [4.495775, 4.205725, 3.85156], [-0.290034, 0.0, 6.081428], [3.190534, 2.9005, 6.081428], [0.0, 0.0, 0.0], [2.9005, 2.9005, 0.0], [0.0, 0.0, 4.054285], [2.9005, 2.9005, 4.054285], [2.9005, 0.0, 2.027143], [0.0, 2.9005, 2.027143], [2.9005, 0.0, 6.081428], [0.0, 2.9005, 6.081428]]}, "structure_after_relaxing_A": {"symbols": ["O", "O", "O", "O", "O", "O", "O", "O", "O", "O", "O", "O", "Sn", "Sn", "Sn", "Sn", "Pb", "Pb", "Pb", "Pb"], "cell": [[5.801, 0.0, 0.0], [0.0, 5.801, 0.0], [0.0, 0.0, 8.058281]], "positions": [[1.448069, 1.452476, 7.724408], [4.348569, 1.448024, 0.333873], [1.452431, 4.352976, 7.724408], [4.352931, 4.348524, 0.333873], [0.39033, -0.001463, 2.01457], [2.51017, 2.899037, 2.01457], [1.448069, 1.452476, 4.363014], [4.348569, 1.448024, 3.695267], [1.452431, 4.352976, 4.363014], [4.352931, 4.348524, 3.695267], [5.41067, 0.001463, 6.043711], [3.29083, 2.901963, 6.043711], [-0.0, -0.0, -0.0], [2.9005, 2.9005, -0.0], [0.0, -0.0, 4.02914], [2.9005, 2.9005, 4.02914], [2.991591, 0.000287, 2.01457], [-0.091091, 2.900787, 2.01457], [2.809409, -0.000287, 6.043711], [0.091091, 2.900213, 6.043711]]}}], "superlattice": {"thicknesses_A": {"Ba₀.₅Pb₀.₅SnO₃": 22.6, "PbSnO₃": 26.2}, "atoms_held": [1, 3, 6, 8, 11, 14, 17, 20, 23, 26, 29, 31, 34, 36, 39, 42, 45, 48, 51, 53, 56, 59, 63, 66, 70, 73, 76, 79, 82, 85, 89, 92, 95, 98, 102, 105, 108, 111, 115, 118], "structure_before_relaxing_A": {"symbols": ["O", "O", "O", "O", "O", "O", "O", "O", "O", "O", "O", "O", "O", "O", "O", "O", "O", "O", "O", "O", "O", "O", "O", "O", "O", "O", "O", "O", "O", "O", "O", "O", "O", "Sn", "Sn", "Sn", "Sn", "Sn", "Sn", "Sn", "Sn", "Sn", "Sn", "Sn", "Ba", "Ba", "Ba", "Pb", "Pb", "Pb", "Ba", "Ba", "Pb", "Pb", "Pb", "O", "O", "O", "O", "O", "O", "O", "O", "O", "O", "O", "O", "O", "O", "O", "O", "O", "O", "O", "O", "O", "O", "O", "O", "O", "O", "O", "O", "O", "O", "O", "O", "O", "O", "O", "O", "O", "O", "O", "Sn", "Sn", "Sn", "Sn", "Sn", "Sn", "Sn", "Sn", "Sn", "Sn", "Sn", "Sn", "Sn", "Pb", "Pb", "Pb", "Pb", "Pb", "Pb", "Pb", "Pb", "Pb", "Pb", "Pb", "Pb", "Pb"], "cell": [[5.801, 0.0, 0.0], [0.0, 5.801, 0.0], [0.0, 0.0, 48.830944]], "positions": [[1.346088, 1.554399, 48.668276], [1.346088, 1.554399, 8.070616], [1.346088, 1.554399, 16.3039], [4.250444, 1.349955, 8.234049], [4.250444, 1.349955, 16.467333], [1.550556, 4.451045, 48.830178], [1.550556, 4.451045, 8.232518], [1.550556, 4.451045, 16.465802], [4.454912, 4.246601, 8.395951], [4.454912, 4.246601, 16.629235], [0.1122, 0.228698, 2.058321], [0.1122, 0.228698, 10.291605], [0.1122, 0.228698, 18.524889], [2.671036, 2.789172, 2.058321], [2.671036, 2.789172, 10.291605], [2.671036, 2.789172, 18.524889], [1.346088, 1.554399, 4.279309], [1.346088, 1.554399, 12.512593], [1.346088, 1.554399, 20.745877], [4.250444, 1.349955, 4.115876], [4.250444, 1.349955, 12.34916], [4.250444, 1.349955, 20.582444], [1.550556, 4.451045, 4.117407], [1.550556, 4.451045, 12.350691], [1.550556, 4.451045, 20.583975], [4.454912, 4.246601, 3.953974], [4.454912, 4.246601, 12.187258], [4.454912, 4.246601, 20.420542], [5.6888, 5.572302, 6.174963], [5.6888, 5.572302, 14.408247], [3.129964, 3.011828, 6.174963], [3.129964, 3.011828, 14.408247], [3.129964, 3.011828, 22.641531], [-0.0, -0.0, 0.0], [-0.0, -0.0, 8.233284], [-0.0, -0.0, 16.466568], [2.9005, 2.9005, 8.233284], [2.9005, 2.9005, 16.466568], [-0.0, -0.0, 4.116642], [-0.0, -0.0, 12.349926], [-0.0, -0.0, 20.58321], [2.9005, 2.9005, 4.116642], [2.9005, 2.9005, 12.349926], [2.9005, 2.9005, 20.58321], [2.932734, 5.768589, 2.058321], [2.932734, 5.768589, 10.291605], [2.932734, 5.768589, 18.524889], [0.134153, 2.765682, 2.058321], [0.134153, 2.765682, 10.291605], [0.134153, 2.765682, 18.524889], [2.868266, 0.032411, 6.174963], [2.868266, 0.032411, 14.408247], [5.666847, 3.035318, 6.174963], [5.666847, 3.035318, 14.408247], [5.666847, 3.035318, 22.641531], [1.448069, 1.452476, 24.322228], [1.448069, 1.452476, 32.380509], [1.448069, 1.452476, 40.43879], [4.348569, 1.448024, 24.989974], [4.348569, 1.448024, 33.048255], [4.348569, 1.448024, 41.106536], [4.348569, 1.448024, 0.333873], [1.452431, 4.352976, 24.322228], [1.452431, 4.352976, 32.380509], [1.452431, 4.352976, 40.43879], [4.352931, 4.348524, 24.989974], [4.352931, 4.348524, 33.048255], [4.352931, 4.348524, 41.106536], [4.352931, 4.348524, 0.333873], [0.39033, 5.799537, 26.670671], [0.39033, 5.799537, 34.728952], [0.39033, 5.799537, 42.787233], [2.51017, 2.899037, 26.670671], [2.51017, 2.899037, 34.728952], [2.51017, 2.899037, 42.787233], [1.448069, 1.452476, 29.019115], [1.448069, 1.452476, 37.077396], [1.448069, 1.452476, 45.135677], [4.348569, 1.448024, 28.351368], [4.348569, 1.448024, 36.409649], [4.348569, 1.448024, 44.46793], [1.452431, 4.352976, 29.019115], [1.452431, 4.352976, 37.077396], [1.452431, 4.352976, 45.135677], [4.352931, 4.348524, 28.351368], [4.352931, 4.348524, 36.409649], [4.352931, 4.348524, 44.46793], [5.41067, 0.001463, 22.641531], [5.41067, 0.001463, 30.699812], [5.41067, 0.001463, 38.758093], [5.41067, 0.001463, 46.816374], [3.29083, 2.901963, 30.699812], [3.29083, 2.901963, 38.758093], [3.29083, 2.901963, 46.816374], [-0.0, -0.0, 24.656101], [-0.0, -0.0, 32.714382], [-0.0, -0.0, 40.772663], [2.9005, 2.9005, 24.656101], [2.9005, 2.9005, 32.714382], [2.9005, 2.9005, 40.772663], [2.9005, 2.9005, 0.0], [-0.0, -0.0, 28.685241], [-0.0, -0.0, 36.743522], [-0.0, -0.0, 44.801803], [2.9005, 2.9005, 28.685241], [2.9005, 2.9005, 36.743522], [2.9005, 2.9005, 44.801803], [2.991591, 0.000287, 26.670671], [2.991591, 0.000287, 34.728952], [2.991591, 0.000287, 42.787233], [5.709909, 2.900787, 26.670671], [5.709909, 2.900787, 34.728952], [5.709909, 2.900787, 42.787233], [2.809409, 5.800713, 22.641531], [2.809409, 5.800713, 30.699812], [2.809409, 5.800713, 38.758093], [2.809409, 5.800713, 46.816374], [0.091091, 2.900213, 30.699812], [0.091091, 2.900213, 38.758093], [0.091091, 2.900213, 46.816374]]}, "structure_after_relaxing_A": {"symbols": ["O", "O", "O", "O", "O", "O", "O", "O", "O", "O", "O", "O", "O", "O", "O", "O", "O", "O", "O", "O", "O", "O", "O", "O", "O", "O", "O", "O", "O", "O", "O", "O", "O", "Sn", "Sn", "Sn", "Sn", "Sn", "Sn", "Sn", "Sn", "Sn", "Sn", "Sn", "Ba", "Ba", "Ba", "Pb", "Pb", "Pb", "Ba", "Ba", "Pb", "Pb", "Pb", "O", "O", "O", "O", "O", "O", "O", "O", "O", "O", "O", "O", "O", "O", "O", "O", "O", "O", "O", "O", "O", "O", "O", "O", "O", "O", "O", "O", "O", "O", "O", "O", "O", "O", "O", "O", "O", "O", "O", "Sn", "Sn", "Sn", "Sn", "Sn", "Sn", "Sn", "Sn", "Sn", "Sn", "Sn", "Sn", "Sn", "Pb", "Pb", "Pb", "Pb", "Pb", "Pb", "Pb", "Pb", "Pb", "Pb", "Pb", "Pb", "Pb"], "cell": [[5.801, 0.0, 0.0], [0.0, 5.801, 0.0], [0.0, 0.0, 48.830944]], "positions": [[1.372597, 1.548554, 48.644012], [1.346088, 1.554399, 8.070616], [1.372014, 1.520348, 16.276298], [4.250444, 1.349955, 8.234049], [4.287472, 1.3899, 16.535583], [1.570109, 4.479823, 48.665129], [1.550556, 4.451045, 8.232518], [1.531859, 4.434363, 16.403787], [4.454912, 4.246601, 8.395951], [4.424156, 4.269913, 16.631435], [0.20056, 0.176771, 2.077075], [0.1122, 0.228698, 10.291605], [0.188969, 0.184992, 18.519247], [2.613269, 2.849392, 2.071145], [2.671036, 2.789172, 10.291605], [2.616862, 2.841454, 18.524931], [1.397244, 1.49388, 4.325105], [1.346088, 1.554399, 12.512593], [1.3472, 1.574584, 20.77067], [4.314538, 1.419032, 4.027449], [4.250444, 1.349955, 12.34916], [4.33396, 1.435811, 20.385457], [1.505349, 4.410108, 4.218519], [1.550556, 4.451045, 12.350691], [1.588558, 4.498296, 20.751656], [4.397907, 4.295818, 3.955374], [4.454912, 4.246601, 12.187258], [4.428181, 4.289891, 20.311834], [5.652498, 5.593089, 6.182834], [5.6888, 5.572302, 14.408247], [3.152257, 2.9878, 6.177313], [3.129964, 3.011828, 14.408247], [3.202141, 3.085605, 22.603114], [-0.013538, -0.028166, 0.028542], [0.0, 0.0, 8.233284], [0.004861, -0.011605, 16.463674], [2.9005, 2.9005, 8.233284], [2.877189, 2.903727, 16.468121], [0.003812, -0.010871, 4.128732], [0.0, 0.0, 12.349926], [-0.012772, -0.028827, 20.571356], [2.873464, 2.903769, 4.12238], [2.9005, 2.9005, 12.349926], [2.924112, 2.893549, 20.567915], [2.908964, 5.772976, 2.082724], [2.932734, 5.768589, 10.291605], [2.916805, 5.767225, 18.513481], [-0.018702, 2.721426, 2.097956], [0.134153, 2.765682, 10.291605], [0.015764, 2.717428, 18.501833], [2.876583, 0.029259, 6.180141], [2.868266, 0.032411, 14.408247], [5.678801, 3.032765, 6.184363], [5.666847, 3.035318, 14.408247], [5.831688, 2.666244, 22.565568], [1.390531, 1.530336, 24.347702], [1.448069, 1.452476, 32.380509], [1.460444, 1.449945, 40.449476], [4.393131, 1.515831, 24.88778], [4.348569, 1.448024, 33.048255], [4.402745, 1.517101, 41.087423], [4.357502, 1.460024, 0.238825], [1.522453, 4.44384, 24.364467], [1.452431, 4.352976, 32.380509], [1.439922, 4.351249, 40.45199], [4.307683, 4.416724, 24.900953], [4.352931, 4.348524, 33.048255], [4.299591, 4.415345, 41.08796], [4.410344, 4.306975, 0.292085], [0.336765, 5.96524, 26.655812], [0.39033, 5.799537, 34.728952], [0.353638, 5.949733, 42.787551], [2.562062, 3.058979, 26.654874], [2.51017, 2.899037, 34.728952], [2.544781, 3.046051, 42.788757], [1.451063, 1.4646, 28.981007], [1.448069, 1.452476, 37.077396], [1.390903, 1.528113, 45.101275], [4.425156, 1.539962, 28.37881], [4.348569, 1.448024, 36.409649], [4.381224, 1.504174, 44.536999], [1.449529, 4.366009, 28.977574], [1.452431, 4.352976, 37.077396], [1.519743, 4.441627, 45.088756], [4.278314, 4.437579, 28.377339], [4.352931, 4.348524, 36.409649], [4.31845, 4.404704, 44.526228], [5.508152, 0.153094, 22.604486], [5.426469, 0.110065, 30.696662], [5.41067, 0.001463, 38.758093], [5.493731, 0.155166, 46.830907], [3.274386, 3.010837, 30.696544], [3.29083, 2.901963, 38.758093], [3.215641, 3.076433, 46.831082], [0.006608, -0.01861, 24.633758], [0.0, 0.0, 32.714382], [-0.007156, -0.004039, 40.767598], [2.89059, 2.882467, 24.630022], [2.9005, 2.9005, 32.714382], [2.905962, 2.895665, 40.767843], [2.921158, 2.895023, 0.031223], [-0.00843, -0.015701, 28.681126], [0.0, 0.0, 36.743522], [0.006723, -0.016007, 44.804407], [2.907495, 2.883946, 28.680951], [2.9005, 2.9005, 36.743522], [2.888669, 2.884939, 44.808044], [2.96215, -0.202666, 26.638443], [2.991591, 0.000287, 34.728952], [2.971487, -0.173659, 42.803903], [5.732612, 2.701384, 26.637225], [5.709909, 2.900787, 34.728952], [5.722416, 2.730124, 42.805576], [2.845307, 5.589909, 22.618436], [2.812422, 5.664916, 30.68597], [2.809409, 5.800713, 38.758093], [2.837235, 5.599879, 46.820224], [0.086557, 2.764207, 30.685184], [0.091091, 2.900213, 38.758093], [0.034845, 2.674773, 46.872464]]}}, "run_times": ["r²SCAN relaxation of a strained layer in the DFT code, 4 runs (20 atoms): 36 to 78 s each on 16 vCPUs (AMD EPYC).", "r²SCAN bands and permittivity of a strained layer in the DFT code, 2 runs (20 atoms): 84 to 166 s each on 16 vCPUs (AMD EPYC, Intel Xeon).", "r²SCAN, HSE06, dielectric-dependent hybrid and spin–orbit levels of a strained layer in the DFT code, 2 runs (20 atoms): 104 to 121 s each on 16 vCPUs (AMD EPYC).", "r²SCAN relaxation of the superlattice (120 atoms): 391 s on 16 vCPUs (AMD EPYC)."]}